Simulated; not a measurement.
{"formula": "CdSb2S3Br2", "space_group": "C2/m", "property": "relaxed structure and formation energy", "method": {"name": "r²SCAN+rVV10", "program": "dft", "known_error": "On layered crystals in our tests, it missed measured formation enthalpies by 0.08 eV per atom and volumes by 1.9% on average. Its competing phases and elements may have used any of our builds. Put on one zero, their energies agreed within 0.13 meV per atom in nine of ten, but about one magnetic run in fifty ended in another state."}, "notes": ["A learned potential took the relaxation's first steps, and DFT finished it. No distortion of lower symmetry was looked for, except any that an order of spins or orbitals brings, so the crystal may be unstable against one.", "The values with spin–orbit coupling rest on a further run, with no atom moved. All the others leave it out.", "The hull is built from a list of measured and predicted phases of these elements, in the same method. Most of those were relaxed by a learned potential and then loosely by DFT, which in a few left the potential's cell as it was.", "A label such as Sb1 counts that element's sites, in the structure's order.", "Our list of phases has no other structure of this formula, so none was compared.", "The gap in r²SCAN+rVV10 is typically 20 to 30% too narrow, by our tests."], "values": {"formation_energy_eV_per_atom": -0.595, "energy_above_hull_meV_per_atom": 6, "cohesive_energy_eV_per_atom": 2.98, "band_gap_eV": 1.69, "gap_is_direct": false, "least_direct_gap_eV": 1.76, "density_g_per_cm3": 4.8, "volume_Å3_per_atom": 26.44, "magnetic_order": "none", "formation_energy_with_spin_orbit_eV_per_atom": -0.587, "band_gap_with_spin_orbit_eV": 1.65, "least_direct_gap_with_spin_orbit_eV": 1.72, "dimensions_of_bonding": 2, "is_polar": false, "nearest_neighbours_Å": {"Sb–S": 2.46, "Cd–S": 2.61, "Cd–Br": 2.71}, "neighbours": {"Cd": "1 S at 2.61 Å and 5 Br (2 at 2.71, 1 at 2.78 and 2 at 2.87 Å) [CdSBr₅ octahedron, angles 84 to 98°]", "Sb1": "5 S (1 at 2.46, 2 at 2.68 and 2 at 2.87 Å)", "Sb2": "5 S (1 at 2.48, 2 at 2.57 and 2 at 3.12 Å) [SbS₃ trigonal pyramid]", "S1": "2 Sb at 2.57 Å and 1 Cd at 2.61 Å", "S2": "5 Sb (1 at 2.46, 2 at 2.87 and 2 at 3.12 Å)", "S3": "3 Sb (1 at 2.48 and 2 at 2.68 Å)", "Br1": "3 Cd (1 at 2.78 and 2 at 2.87 Å)", "Br2": "2 Cd at 2.71 Å (92° apart)"}, "shortest_distances_of_other_pairs_Å": {"Cd–Cd": 3.9, "Sb–Sb": 3.9}, "lowest_mixture_of_other_formulas": [{"formula": "CdSbS2Br", "space_group": "C2/m", "share_of_atoms": 0.625, "formation_energy_eV_per_atom": -0.65, "structure_is_from": "the Materials Project"}, {"formula": "SbSBr", "space_group": "Pnma", "share_of_atoms": 0.375, "formation_energy_eV_per_atom": -0.518, "structure_is_from": "the Materials Project"}], "energy_above_that_mixture_meV_per_atom": 6}, "structure": {"cell": {"a": 20.582, "b": 3.902, "c": 12.102, "beta": 119.48}, "sites": [["Cd", "4i", 0.1477, 0, 0.4405], ["Sb", "4i", 0.2058, 0, 0.0905], ["Sb", "4i", 0.452, 0, 0.212], ["S", "4i", 0.0332, 0, 0.2111], ["S", "4i", 0.1824, 0, 0.871], ["S", "4i", 0.3961, 0, 0.9778], ["Br", "4i", 0.289, 0, 0.6528], ["Br", "4i", 0.3985, 0, 0.4586]], "relaxed_in": "r²SCAN+rVV10", "before_relaxation": {"source": "a calculated one from the Open Quantum Materials Database", "space_group": "C2/m", "cell": {"a": 21.141, "b": 3.949, "c": 12.512, "beta": 120.71}, "sites": [["Cd", "4i", 0.1481, 0, 0.4422], ["Sb", "4i", 0.2065, 0, 0.0865], ["Sb", "4i", 0.4499, 0, 0.2127], ["S", "4i", 0.0301, 0, 0.215], ["S", "4i", 0.1825, 0, 0.8715], ["S", "4i", 0.3939, 0, 0.9814], ["Br", "4i", 0.2912, 0, 0.6521], ["Br", "4i", 0.3991, 0, 0.4627]]}}, "notes_on_the_results": {"notes": ["Through its 1 S and 5 Br, Cd shares edges with 4 Cd, and corners with 2 Sb. Through its 5 S, Sb1 shares edges with 7 Sb, and corners with 2 Sb (Sb–S–Sb 171°). Through its 5 S, Sb2 shares edges with 5 Sb, and corners with 2 Cd and 2 Sb (Sb–S–Sb 171°).", "The strongest bonds, judged by their lengths, form layers, and the shortest contact between those is S–Br at 3.43 Å.", "The formation energy is relative to hcp Cd, rhombohedral Sb, orthorhombic S₈ and solid Br₂.", "No moments survive from a start with parallel spins.", "The band gap is indirect, from the zone-boundary point k = (0, 0, 0.5) to the zone-boundary point k = (1, 0, 0). The least direct gap lies at a point near k = (0.58, 0, 0.2). Here k is in the reciprocal axes of the conventional cell."]}, "run_times": {"relaxation_and_ground_state": ["The learned potential PET-MAD, first guess at the structure, which DFT may not use (16 atoms): 16 s on 4 vCPUs (AMD EPYC).", "r²SCAN+rVV10 single point (16 atoms, 24 k-points, spin-polarised): 6 s on 16 vCPUs (AMD EPYC).", "r²SCAN+rVV10 single point (16 atoms, 24 k-points): 19 s on 4 vCPUs (Intel Xeon).", "r²SCAN+rVV10 relaxation, 2 runs (16 atoms): 7 s (90 k-points, 2 steps) and 12 s (24 k-points, 9 steps) on 16 vCPUs (AMD EPYC).", "r²SCAN+rVV10 single point with band energies, 2 runs (16 atoms, 24 k-points): 9 s (bands at 63 k-points) and 14 s (bands at 32 k-points) on 16 vCPUs.", "r²SCAN+rVV10 single point with band energies (16 atoms, 24 k-points, bands at 11 k-points): 52 s on 4 vCPUs (Intel Xeon).", "r²SCAN+rVV10+SOC single point with band energies (16 atoms, 24 k-points, bands at 13 k-points): 22 s on 16 vCPUs (Intel Xeon).", "Together these used 24 vCPU-minutes."]}}